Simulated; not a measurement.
{"formula": "Ca5Cu3", "space_group": "P4/mmm", "property": "orbital make-up of the electronic states", "method": {"name": "r²SCAN, with Löwdin's projections of the states", "program": "our DFT code", "known_error": "In our tests on 61 crystals, our DFT code and VASP agreed within 0.05 eV on a centre and 1 point on a share nine times in ten, but another choice of orbitals often changes a share by 10 to 60% of itself, and typically moves a centre by 0.1 eV, or by 0.3 for an early metal's d and 0.7 for a metal's p."}, "notes": ["Our DFT code projects the states on free atoms' orbitals, made orthogonal by Löwdin's method, and our own script averages over energy, so counts and shares are approximate.", "A shell's centre is the mean energy of the middle 80% of its filled states, over all its element's atoms, and its marks are the means around their 10% and 90% points. Its count includes its share of the bonds, so a formally empty shell has one too.", "Energies are from the Fermi level, and states are counted down to −12 eV. A shell may have gaps between its marks, so its centre is a mean and needn't be a level. Weight in a distant band can pull a mark far out, and the centre too.", "Densities of states are of both spins, and are converged to about 5%, except beside narrow peaks and in dips. Those at the Fermi level are averaged over about 0.1 eV, so beside a steep edge they take in its tail.", "The rest of the states lies in shells that aren't named, such as most elements' outer s, or in no orbital, as between the atoms. Most metals' empty p shells aren't projected on, so their neighbours' counts and shares take in part of that weight.", "The empty d shell of Ca is projected on for the shares, and not for the counts.", "The d shell of Ca is wide enough to take in part of the neighbours' states, so its weight at the Fermi level can be too high."], "values": {"filled_shells": {"Cu 3d": {"electrons_per_atom": 9.9, "centre_eV": -2.84, "lower_mark_eV": -3.1, "upper_mark_eV": -2.6}}, "states_at_the_fermi_level_per_eV_per_atom": 0.8, "mean_states_per_eV_per_atom_in_ranges_from_the_fermi_level": {"−1.5 to 0 eV": 0.49, "−0.3 to 0 eV": 0.84, "0 to 0.3 eV": 0.85, "0 to 1.5 eV": 0.7}, "shares_at_the_fermi_level_percent": {"Ca 3d": 59, "Cu 3d": 3, "the rest": 39}, "states_at_the_fermi_level_per_eV_per_atom_of_its_element": {"Ca 3d": 0.76, "Cu 3d": 0.055}}, "structure": {"cell": {"a": 3.589, "c": 16.644}, "sites": [["Ca", "1a", 0, 0, 0], ["Ca", "2g", 0, 0, 0.2077], ["Ca", "2h", 0.5, 0.5, 0.397], ["Cu", "1b", 0, 0, 0.5], ["Cu", "2h", 0.5, 0.5, 0.1051]], "relaxed_in": "r²SCAN", "starting_structure": "a calculated one from the Alexandria database"}, "ground_state": {"method": "r²SCAN", "program": "our DFT code", "energy_above_hull_meV_per_atom": 88, "magnetic_order": "none"}, "notes_on_the_results": {"notes": ["Within 1.5 eV of the Fermi level the density of states, per eV and atom and averaged over about 0.1 eV, is highest (1.05) at the upper end of that range. Within 1.5 eV of the Fermi level it is lowest (0.33) at the lower end of that range.", "The remaining notes are on the crystal's structure and ground state.", "Another structure of this formula, one built by analogy in space group I4/mcm, lies 56 meV per atom below the crystal."]}, "run_times": {"this_property": ["Our DFT code, r²SCAN single point with density of states, 2 runs (8 atoms, 300 k-points, 1,296-point k-mesh for the density of states): 18 to 29 s each on 16 vCPUs (Intel Xeon).", "Of these, the runs added for the analysis of the shells (methods run: r²SCAN) used 7.7 vCPU-minutes.", "Of these, the runs added for the analysis of the Fermi level (methods run: r²SCAN) used 4.8 vCPU-minutes.", "A calculation may also rest on runs that weren't added for it."]}}